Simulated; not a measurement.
{"formula": "Ag2Au8Ga", "space_group": "C2/m", "property": "orbital make-up of the electronic states", "method": {"name": "r²SCAN, with Löwdin's projections of the states", "program": "our DFT code", "known_error": "In our tests on 61 crystals, our DFT code and VASP agreed within 0.05 eV on a centre and 1 point on a share nine times in ten, but another choice of orbitals often changes a share by 10 to 60% of itself, and typically moves a centre by 0.1 eV, or by 0.3 for an early metal's d and 0.7 for a metal's p."}, "notes": ["Our DFT code projects the states on free atoms' orbitals, made orthogonal by Löwdin's method, and our own script averages over energy, so counts and shares are approximate.", "A shell's centre is the mean energy of the middle 80% of its filled states, over all its element's atoms, and its marks are the means around their 10% and 90% points. Its count includes its share of the bonds, so a formally empty shell has one too.", "Energies are from the Fermi level, and states are counted down to −12 eV, or −17 for Ga 4s and Ga 4p. A shell may have gaps between its marks, so its centre is a mean and needn't be a level. Weight in a distant band can pull a mark far out, and the centre too.", "Densities of states are of both spins, and are converged to about 5%, except beside narrow peaks and in dips. Those at the Fermi level are averaged over about 0.1 eV, so beside a steep edge they take in its tail.", "These states are calculated without spin–orbit coupling, which would split Au 5d."], "caution": "Some of these results are doubtful; see the notes after them.", "values": {"filled_shells": {"Ag 4d": {"electrons_per_atom": 9.9, "centre_eV": -4.54, "lower_mark_eV": -6.2, "upper_mark_eV": -2.9}, "Au 5d": {"electrons_per_atom": 9.7, "centre_eV": -4.42, "lower_mark_eV": -6.4, "upper_mark_eV": -2.5}, "Ga 4s": {"electrons_per_atom": 1.5, "centre_eV": -6.3, "lower_mark_eV": -9.5, "upper_mark_eV": -0.7}, "Ga 4p": {"electrons_per_atom": 2.4, "centre_eV": -4.45, "lower_mark_eV": -7.6, "upper_mark_eV": -0.6}}, "states_at_the_fermi_level_per_eV_per_atom": 0.27, "mean_states_per_eV_per_atom_in_ranges_from_the_fermi_level": {"−1.5 to 0 eV": 0.3, "−0.3 to 0 eV": 0.28, "0 to 0.3 eV": 0.25, "0 to 1.5 eV": 0.26}, "shares_at_the_fermi_level_percent": {"Au 5d": 22, "Ga 4p": 13, "Ga 4s": 6, "Ag 4d": 3, "the rest": 56}, "states_at_the_fermi_level_per_eV_per_atom_of_its_element": {"Ag 4d": 0.05, "Au 5d": 0.08, "Ga 4s": 0.19, "Ga 4p": 0.37}}, "structure": {"cell": {"a": 14.838, "b": 4.124, "c": 6.517, "beta": 106.79}, "sites": [["Ag", "4i", 0.2749, 0, 0.3693], ["Au", "4i", 0.0895, 0, 0.4348], ["Au", "4i", 0.1817, 0, 0.9075], ["Au", "4i", 0.3666, 0, 0.8281], ["Au", "4i", 0.4521, 0, 0.2769], ["Ga", "2a", 0, 0, 0]], "relaxed_in": "r²SCAN", "starting_structure": "a calculated one from the Alexandria database"}, "ground_state": {"method": "r²SCAN", "program": "our DFT code", "energy_above_hull_meV_per_atom": 32, "magnetic_order": "none"}, "notes_on_the_results": {"notes": ["Within 1.5 eV of the Fermi level the density of states, per eV and atom and averaged over about 0.1 eV, is highest (0.31) at −0.65 eV. Within 1.5 eV of the Fermi level it is lowest (0.23) at +0.30 eV.", "The rest of the states lies in shells that aren't named, such as most elements' outer s, or in no orbital, as between the atoms. At the Fermi level it is so large that the named shells are a poor description. Most metals' empty p shells aren't projected on, so their neighbours' counts and shares take in part of that weight."]}, "run_times": {"this_property": ["Our DFT code, r²SCAN single point with density of states (11 atoms, 486 k-points, 3,179-point k-mesh for the density of states): 2.0 min on 16 vCPUs (AMD EPYC)."]}}